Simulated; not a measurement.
{"formula": "Zn3TeO6", "space_group": "C2/c", "property": "relaxed structure and formation energy", "method": {"name": "r²SCAN", "program": "dft", "known_error": "On oxides and halides in our tests, it missed measured formation enthalpies by 0.07 eV per atom and volumes by 1% on average. Its competing phases and elements may have used any of our builds. Put on one zero, their energies agreed within 0.13 meV per atom in nine of ten, but about one magnetic run in fifty ended in another state."}, "notes": ["A learned potential took the relaxation's first steps, and DFT finished it. No distortion of lower symmetry was looked for, except any that an order of spins or orbitals brings, so the crystal may be unstable against one.", "The values with spin–orbit coupling rest on a further run, with no atom moved. All the others leave it out.", "The hull is built from a list of measured and predicted phases of these elements, in the same method. Most of those were relaxed by a learned potential and then loosely by DFT, which in a few left the potential's cell as it was.", "A label such as Zn1 counts that element's sites, in the structure's order.", "A crystal with this formula and space group has been made, but this one began from another, predicted structure, and needn't have the same arrangement of atoms.", "The formation energy is relative to hcp Zn, trigonal Te and O₂ molecules.", "The gap of an oxide of Zn, Cd, In or tetravalent Sn in r²SCAN is often half the real one."], "values": {"formation_energy_eV_per_atom": -1.472, "energy_above_hull_meV_per_atom": 0, "cohesive_energy_eV_per_atom": 3.85, "band_gap_eV": 1.96, "gap_is_direct": false, "least_direct_gap_eV": 2.24, "density_g_per_cm3": 6.07, "volume_Å3_per_atom": 11.49, "magnetic_order": "none", "formation_energy_with_spin_orbit_eV_per_atom": -1.465, "band_gap_with_spin_orbit_eV": 1.96, "least_direct_gap_with_spin_orbit_eV": 2.24, "dimensions_of_bonding": 3, "is_polar": false, "nearest_neighbours_Å": {"Te–O": 1.91, "Zn–O": 1.92}, "neighbours": {"Zn1": "6 O (2 at 2.05, 2 at 2.12 and 2 at 2.17 Å) [ZnO₆ octahedron, angles 76 to 100°]", "Zn2": "4 O (1 at 1.92, 1 at 1.96 and 2 at 1.97 Å) [ZnO₄ tetrahedron, angles 103 to 116°]", "Te": "6 O (2 at 1.91, 2 at 1.92 and 2 at 1.98 Å) [TeO₆ octahedron, angles 84 to 95°]", "O1": "1 Te at 1.91 Å and 2 Zn at 1.92 and 2.05 Å", "O2": "3 Zn (1 at 1.96, 1 at 2.12 and 1 at 2.17 Å) and 1 Te at 1.98 Å", "O3": "1 Te at 1.92 Å and 2 Zn at 1.97 Å"}, "shortest_distances_of_other_pairs_Å": {"Zn–Zn": 3.09}, "lowest_mixture_of_other_formulas": [{"formula": "Zn2TeO5", "space_group": "C2/c", "share_of_atoms": 0.8, "formation_energy_eV_per_atom": -1.371, "structure_is_from": "Alexandria"}, {"formula": "ZnO", "space_group": "P6_3mc", "share_of_atoms": 0.2, "formation_energy_eV_per_atom": -1.636, "structure_is_from": "the Materials Project"}], "energy_above_that_mixture_meV_per_atom": -48}, "structure": {"cell": {"a": 9.657, "b": 8.991, "c": 5.336, "beta": 97.38}, "sites": [["Zn", "4e", 0, 0.0864, 0.25], ["Zn", "8f", 0.185, 0.4028, 0.2981], ["Te", "4e", 0, 0.7377, 0.25], ["O", "8f", 0.1044, 0.2472, 0.0784], ["O", "8f", 0.1108, 0.0985, 0.6295], ["O", "8f", 0.1254, 0.4064, 0.6382]], "relaxed_in": "r²SCAN", "before_relaxation": {"source": "a guess, made by putting other elements into another crystal's structure, and relaxing or resizing it with learned potentials", "space_group": "C2/c", "cell": {"a": 9.674, "b": 8.996, "c": 5.335, "beta": 97.42}, "sites": [["Zn", "4e", 0, 0.0857, 0.25], ["Zn", "8f", 0.1856, 0.402, 0.2976], ["Te", "4e", 0, 0.7369, 0.25], ["O", "8f", 0.1053, 0.246, 0.0795], ["O", "8f", 0.1106, 0.0981, 0.6288], ["O", "8f", 0.1263, 0.4074, 0.6375]]}}, "notes_on_the_results": {"notes": ["Through its 6 O, Zn1 shares edges with 2 Zn and 3 Te, and corners with 6 Zn (Zn–O–Zn 115 to 123°). Through its 4 O, Zn2 shares corners with 5 Zn (Zn–O–Zn 108 to 123°) and 4 Te. Through its 6 O, Te shares edges with 3 Zn, and corners with 8 Zn.", "Another structure of this formula, a measured one (COD 2211529) in space group C2/c too but with its atoms arranged differently, lies 6 meV per atom above the crystal.", "The relaxed crystal is itself among the listed phases, one built by analogy with a form of Zn₂CoTeO₆.", "No moments survive from a start with parallel spins.", "The band gap is indirect, from the zone-boundary point k = (1, 0, 0) to Γ. The least direct gap lies at Γ. Here k is in the reciprocal axes of the conventional cell."]}, "run_times": {"relaxation_and_ground_state": ["The learned potential PET-MAD, first guess at the structure, which DFT may not use (20 atoms): 18 s on 4 vCPUs (AMD EPYC).", "r²SCAN single point, 2 runs (20 atoms): 9 s (30 k-points) and 18 s (48 k-points, spin-polarised) on 4 vCPUs (AMD EPYC).", "r²SCAN single point (20 atoms, 180 k-points): 9 s on 16 vCPUs (AMD EPYC).", "r²SCAN relaxation (20 atoms, 48 k-points, 5 steps): 11 s on 16 vCPUs (AMD EPYC).", "r²SCAN single point with band energies (20 atoms, 48 k-points, bands at 106 k-points): 13 s on 16 vCPUs (AMD EPYC).", "r²SCAN single point with band energies, 2 runs (20 atoms, 48 k-points): 14 s (bands at 15 k-points) and 16 s (bands at 21 k-points) on 4 vCPUs (AMD EPYC).", "r²SCAN+SOC single point with band energies (20 atoms, 30 k-points, bands at 12 k-points): 18 s on 16 vCPUs (AMD EPYC).", "Together these used 19 vCPU-minutes."]}}